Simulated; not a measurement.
{"formula": "C4H4O4Pb", "space_group": "P2_1/c", "property": "spin–orbit splittings at the band edges", "method": {"name": "r²SCAN with spin–orbit coupling", "program": "dft", "known_error": "In our tests on 11 semiconductors with no atom heavier than tellurium, r²SCAN's split-off energies were typically 5% under the measured ones (in Carrier and Wei, arXiv:cond-mat/0403409), while its gaps are usually too narrow, and its spin splittings have had only one test against measurement (Sakano et al., arXiv:1205.3005)."}, "notes": ["The bands, and so the gap, were made self-consistent with spin–orbit coupling, with no atom moved.", "The crystal has an inversion, which with time reversal keeps every level twofold, so no band's spins are split.", "Coordinates of k are in the reciprocal axes of the conventional cell.", "The remaining notes are on the crystal's structure and ground state.", "The gap in r²SCAN+rVV10 is typically 20 to 30% too narrow, by our tests.", "With spin–orbit coupling a gap in r²SCAN+rVV10 is usually too narrow, so it needn't be nearer the real one than the gap without."], "values": {"r²SCAN_gap_without_the_coupling_eV": 3.85, "r²SCAN_gap_with_the_coupling_eV": 3.56, "valence_top_at": "Γ", "conduction_bottom_at": "zone-boundary point k = (0.5, 0, 0)", "valence_spin_splitting_meV": 0, "valence_spin_splitting_coefficient_α_eV_Å": 0, "conduction_spin_splitting_meV": 0, "conduction_spin_splitting_coefficient_α_eV_Å": 0}, "structure": {"cell": {"a": 9.519, "b": 6.605, "c": 8.915, "beta": 105.86}, "sites": [["Pb", "4e", 0.0673, 0.2402, 0.3614], ["H", "4e", 0.3146, 0.6524, 0.1424], ["H", "4e", 0.3912, 0.0708, 0.0367], ["H", "4e", 0.4108, 0.6954, 0.0031], ["H", "4e", 0.4912, 0.5527, 0.7083], ["C", "4e", 0.1875, 0.73, 0.4266], ["C", "4e", 0.28, 0.0566, 0.2116], ["C", "4e", 0.3284, 0.7407, 0.5543], ["C", "4e", 0.3826, 0.5364, 0.6279], ["O", "4e", 0.0871, 0.641, 0.9245], ["O", "4e", 0.1426, 0.0462, 0.1428], ["O", "4e", 0.1722, 0.5988, 0.3199], ["O", "4e", 0.3277, 0.1426, 0.3402]], "relaxed_in": "r²SCAN+rVV10", "starting_structure": "a measured one from the Crystallography Open Database"}, "ground_state": {"method": "r²SCAN+rVV10", "program": "dft", "energy_above_hull_meV_per_atom": 100, "magnetic_order": "none"}, "notes_on_the_results": {"notes": ["Without the coupling, the valence edge at Γ has three levels within 258 meV. With it, the second pair of levels there lies 255 meV lower than the first, and the third 255 meV lower. The closest fit to one threefold level has a split-off energy of under 1 meV. That doesn't count as a value, since the fit misses one of the levels by 8.8 meV.", "Without the coupling, the conduction edge isn't a threefold level that lies clear of the other bands, so it gets no split-off energy.", "The remaining notes are on the crystal's structure and ground state.", "Its volume ends 5% smaller than in the measured structure from which it began. The calculation leaves out thermal and zero-point expansion."]}, "run_times": {"this_property": ["r²SCAN single point, 2 runs (52 atoms): 10 s (18 k-points) and 19 s (72 k-points) on 16 vCPUs (AMD EPYC).", "r²SCAN single point with band energies, 2 runs (52 atoms, 18 k-points): 11 s (bands at 10 k-points) and 33 s (bands at 73 k-points) on 16 vCPUs (AMD EPYC).", "r²SCAN+SOC single point with band energies (52 atoms, 18 k-points, with a search for the band edges over many further k-points): 31 s on 16 vCPUs (AMD EPYC).", "Together these used 28 vCPU-minutes."]}}